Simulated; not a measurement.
{"formula": "In2Se3", "space_group": "C2/m", "property": "spin–orbit splittings at the band edges", "method": {"name": "r²SCAN with spin–orbit coupling", "program": "dft", "known_error": "In our tests on 11 semiconductors with no atom heavier than tellurium, r²SCAN's split-off energies were typically 5% under the measured ones (in Carrier and Wei, arXiv:cond-mat/0403409), while its gaps are usually too narrow, and its spin splittings have had only one test against measurement (Sakano et al., arXiv:1205.3005)."}, "notes": ["The bands, and so the gap, were made self-consistent with spin–orbit coupling, with no atom moved.", "The crystal has an inversion, which with time reversal keeps every level twofold, so no band's spins are split.", "Coordinates of k are in the reciprocal axes of the conventional cell."], "caution": "The crystal's structure or ground state is in some doubt; see the notes after the results.", "structure": {"cell": {"a": 6.817, "b": 11.848, "c": 6.868, "beta": 110.1}, "sites": [["In", "2a", 0, 0, 0], ["In", "2d", 0, 0.5, 0.5], ["In", "4g", 0, 0.347, 0], ["Se", "4i", 0.2486, 0, 0.7366], ["Se", "8j", 0.2447, 0.3376, 0.7663]], "relaxed_in": "r²SCAN+rVV10", "starting_structure": "a calculated one from the Alexandria database"}, "values": {"r²SCAN_gap_without_the_coupling_eV": 0.68, "r²SCAN_gap_with_the_coupling_eV": 0.66, "valence_top_at": "zone-boundary point k = (0, 1, 0)", "conduction_bottom_at": "near k = (0.64, 0.01, −0.56)", "valence_spin_splitting_meV": 0, "valence_spin_splitting_coefficient_α_eV_Å": 0, "conduction_spin_splitting_meV": 0, "conduction_spin_splitting_coefficient_α_eV_Å": 0}, "measured": ["Measured on In2Se3 (α): band gap 1.2 eV.", "Measured on In2Se3 (phase not stated): band gap 1.36 eV.", "Measured on In2Se3 (alpha, 3R rhombohedral, R3m): band gap 1.42 eV (single crystal, UV-vis absorption)."], "ground_state": {"method": "r²SCAN+rVV10", "program": "dft", "energy_above_hull_meV_per_atom": 22, "magnetic_order": "none"}, "notes_on_the_results": {"notes": ["Without the coupling, neither edge is a threefold level that lies clear of the other bands, so no split-off energy is given.", "The remaining notes are on the crystal's structure and ground state.", "The crystal lies 22 meV per atom above another structure of this formula, one built by analogy with a form of In₂S₃, in space group I4_1/amd.", "Another structure of this formula, a measured one (COD 2106380) in space group P6_1, lies 17 meV per atom below the crystal.", "At its size, the gap in r²SCAN+rVV10 is typically 20 to 40% too narrow, by our tests, and can be under half the real one."]}, "run_times": {"this_property": ["r²SCAN single point, 2 runs (10 atoms): 8 s (36 k-points) and 23 s (180 k-points) on 4 vCPUs.", "r²SCAN single point with band energies, 2 runs (10 atoms, 100 k-points): 11 s (bands at 151 k-points) and 11 s (bands at 59 k-points) on 16 vCPUs (AMD EPYC).", "r²SCAN single point with band energies (10 atoms, 100 k-points, bands at 34 k-points): 23 s on 4 vCPUs (Intel Xeon).", "r²SCAN+SOC single point with band energies (10 atoms, 4×4×4 k-mesh, with a search for the band edges over many further k-points): 14 s on 16 vCPUs (AMD EPYC).", "Together these used 13 vCPU-minutes."]}}